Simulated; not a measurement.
{"formula": "Ag2GaBS4", "space_group": "I-4", "property": "band gap's change with temperature", "method": {"name": "the non-adiabatic theory of Allen, Heine and Cardona, with r²SCAN's electrons and harmonic phonons from displaced atoms in a supercell", "program": "VASP 6.6.1, with our DFT code for the Born charges, the electronic permittivity and the expansion's effect on the gap; UPET 0.3.1 for the learned potentials; phonopy 4.13.0 to test the phonons; and our own scripts for the force constants, the longest polar waves, Fröhlich's estimate and the expansion", "known_error": "In our tests on tetrahedral group IV, III–V and II–VI semiconductors, 12 slopes near 300 K were typically 12% off measurement, mostly too gentle, and 15 zero-point shifts 40% off (most against the values in Miglio et al., arXiv:2011.12765), mostly too large in size, but other crystals may err far more: in LiH the method missed nearly all of the gap's measured fall from 0 to 300 K."}, "notes": ["Each shift, and each change of the cell, is from the static crystal, whose atoms are at rest. A band edge's shift is positive upward in energy. The edges' wave vectors are the ground state's, and a real or warm crystal may order its valleys otherwise. Excitons, spin–orbit coupling and the phonons' anharmonicity are left out.", "The thermal expansion is by the quasi-harmonic approximation to first order, in the learned potential PET-OMAD, on a structure that the potential relaxed and DFT didn't. Its strains are put on the cell that is given, and DFT gives their effect on the gap.", "The phonons were calculated in one supercell, of 64 atoms and with one wave vector for its electrons, and interpolated to a mesh of 14×14×14, with a correction for longer polar waves.", "The interpolation has the atoms' dipoles but not their quadrupoles, which overstates the piezoelectric coupling to sound, and can steepen the gap's fall by a few hundredths of a meV/K.", "The real gap of some compounds of Ag widens with warming. If this is such a crystal, even the slope's sign may be wrong. After our tests, and with our DFT code, this method gave PbTe +0.03 meV/K in all and −0.08 at a fixed lattice, against a measured +0.3 to +0.5 (quoted in arXiv:1809.02643).", "Fröhlich's binding, αħω, is what the field of the polar phonons alone would give a carrier at its band edge, and is only for comparison. Its mass is the square of the mean of √m over directions and over the edge's bands, a polar phonon's energy from the edge.", "A band edge's k is in the reciprocal vectors of the cell that is given.", "The remaining notes are on the crystal's structure and ground state.", "r²SCAN puts Cu's and Ag's filled d levels too high, so such a compound's gap is typically 0.6 to 1.1 eV too narrow, and can close."], "caution": "Some of these results are doubtful; see the notes after them.", "structure": {"cell": {"a": 5.611, "c": 9.543}, "sites": [["Ag", "2a", 0, 0, 0], ["Ag", "2c", 0, 0.5, 0.25], ["Ga", "2b", 0, 0, 0.5], ["B", "2d", 0, 0.5, 0.75], ["S", "8g", 0.1853, 0.2802, 0.637]], "relaxed_in": "r²SCAN", "starting_structure": "a calculated one from the Alexandria database"}, "values": {"slope_at_300_K_meV_per_K": null, "zero_point_shift_meV": null, "shift_at_300_K_meV": null, "change_from_0_to_300_K_meV": null, "band_gap_at_300_K_in_r²SCAN_eV": null, "by_vibrations_at_a_fixed_lattice": {"slope_at_300_K_meV_per_K": -0.3, "zero_point_shift_meV": -94, "shift_at_300_K_meV": -147}, "valence_edge_at_a_fixed_lattice": {"at": "a point near k = (0.57, 0.02, 0.02)", "slope_at_300_K_meV_per_K": 0.1, "zero_point_shift_meV": 47, "shift_at_300_K_meV": 61}, "conduction_edge_at_a_fixed_lattice": {"at": "Γ", "slope_at_300_K_meV_per_K": -0.2, "zero_point_shift_meV": -48, "shift_at_300_K_meV": -86}, "frohlich_coupling": {"hole": 0.85, "electron": 0.41}, "frohlich_binding_meV": {"hole": 32, "electron": 15}, "frohlich_mass_m_e": {"hole": 0.94, "electron": 0.22}, "mean_electronic_permittivity": 6.7, "mean_static_permittivity": 9.4, "mean_polar_phonon_meV": 37, "mean_phonon_meV": 31, "rms_displacement_along_one_axis_pm": {"B": {"0 K": 6.0, "300 K": 9.4}, "S": {"0 K": 5.1, "300 K": 10.3}, "Ga": {"0 K": 4.3, "300 K": 9.7}, "Ag": {"0 K": 5.3, "300 K": 15.6}}}, "ground_state": {"method": "r²SCAN", "program": "our DFT code", "energy_above_hull_meV_per_atom": 20, "band_gap_eV": 2.11, "magnetic_order": "none"}, "notes_on_the_results": {"notes": ["The expansion changes the volume by +0.56% at 0 K and +0.61% at 300 K, by which temperature it has changed a by +0.98% and c by −1.32%.", "That would move the gap by −23 meV at 0 K and −7 meV at 300 K, with a slope of +0.024 meV/K.", "A second learned potential, PET-MAD, gives its own expansion, likewise of a structure that it relaxed, which moves the gap by −27 meV at 0 K and −42 meV at 300 K, with a slope of −0.088 meV/K.", "The two potentials differ too much for either to be trusted.", "With that expansion the gap's shifts at 0 and 300 K would be −117 and −155 meV, with a slope of −0.277 meV/K. Those totals are too unsure to be among the values, and the shifts at a fixed lattice aren't those of a real crystal.", "Halving that mesh moves the shifts at 0 and 300 K by 11 and 2 meV, and the slope by 0.06 meV/K.", "In VASP's runs for the vibrations, the gap between the wave vectors of the ground state's edges is 2.08 eV before any shift."]}, "run_times": {"this_property": ["Our DFT code, r²SCAN single point, 8 runs (8 atoms): from 7 s (5×5×5 k-mesh) to 13 s (245 k-points) on 4 vCPUs (AMD EPYC), summing to 91 s.", "Our DFT code, r²SCAN DFPT permittivity and Born charges with their ground state (8 atoms, 5×5×5 k-mesh, further k-points of its own for the field's response): 11 s on 16 vCPUs (AMD EPYC).", "The learned potential PET-OMAD, relaxation, and quasi-harmonic phonons in supercells (8-atom unit cell): 3.0 min on 4 vCPUs (AMD EPYC).", "Our DFT code, r²SCAN single point with band energies, 7 runs (8 atoms, 4×4×4 k-mesh, bands at 46 k-points): 9 to 13 s each on 4 vCPUs (AMD EPYC), summing to 77 s.", "The learned potential PET-MAD, relaxation, and quasi-harmonic phonons in supercells (8-atom unit cell): 4.1 min on 4 vCPUs (AMD EPYC).", "Our DFT code, r²SCAN single point with band energies (8 atoms, 4×4×4 k-mesh, bands at 1 k-point): 6 s on 4 vCPUs (AMD EPYC)."]}}